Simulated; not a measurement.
{"what": "the O 1s, In 3d and Si 2p XPS lines at a defect", "defect": "a vacancy of O", "passivant": "H", "place": "0.5 Å into the amorphous InGaZnO₄ from interface 2, amorphous InGaZnO₄ over amorphous SiO₂", "stack": "amorphous SiO₂ on amorphous InGaZnO₄ (model 2)", "series": ["XPS lines: H at the O vacancy of amorphous SiO₂ in a stack of amorphous SiO₂ on amorphous InGaZnO₄ (model 2), by its depth at interface 2, amorphous InGaZnO₄ over amorphous SiO₂"], "model": "The clean cell has 245 atoms and is 11.0 × 11.0 Å in the plane. It repeats 14 Å of amorphous InGaZnO₄ and 13 Å of amorphous SiO₂, with no vacuum. The periodic stack has 14 Å of amorphous InGaZnO₄ and 13 Å of amorphous SiO₂, with two abrupt interfaces and no hydrogen. Both glasses were melted and quenched together, with walls to keep their cations from mixing, on the learned potential NEP89, and then annealed on the learned potential PET-MAD, while a restraint kept the layers from polarising along the normal. This one was chosen from 8 that r²SCAN relaxed, by their energies, gaps, built-in fields and odd coordinations. r²SCAN aged it by keeping whichever of 280 local disturbances lowered it, and relaxed its atoms and its period at a fixed area. It is one model of many possible local structures.", "method": "XPS binding energies by ΔSCF in VASP 6.6.1, with plane waves to 420 eV and PAW potentials, in the screened hybrid HSE06, the meta-GGA r²SCAN and the GGA PBEsol, each self-consistent. A binding energy is the total energy with one core electron taken from one atom, less the ground state's, with the atoms held. The valence electrons relax about the hole. The hole is spherical and has no spin, and the other core electrons are frozen, so there are no multiplets, spin–orbit splittings, satellites or widths. The structures were relaxed beforehand in our DFT code's HSE06. The runs have the one k-point (¼, ¼, ¼). The electron leaves the cell, and the hole's periodic images are removed by this study's own solution of Komsa and Pasquarello's model, with the layers' calculated optical permittivities. That leaves a lone hole at its nearest interface, with the thick layer on each side going on for ever, and with any layer of under 8.5 Å between them as it is. No layer has free carriers. The defect has the lowest form that a search found near its site, from starts that were built by rule or proposed by learned potentials. It's named as it was built, and its bonds show what it became. Only a few of the added and near atoms have a hole. Most near ones were picked for a bond to an added atom or for the largest change of their potential in our DFT code, so they aren't typical. Each charge has the spin that a search for lower electronic states found in our DFT code, and keeps it with the hole. Of the charges that stayed at the defect, those given are up to three that HSE06 has lowest as the Fermi level crosses the upper half of the gap of amorphous InGaZnO₄, with the one at its top, and the neutral one of a bare O vacancy. None under −4 was tried, and those over +4 only for some impurities and added protons. The defect's own images are removed by that model too, with static permittivities, and its cell is lined up with the clean stack at the far atoms. The PAW files are Ga_d, H, In_d, O, Si_GW and Zn. VASP's warning from BRMIX comes once, as a charged cell's run starts from neutral atoms' densities, and is harmless there. Where mixing didn't settle, a run went on by direct minimisation, and any error from FEXCP is that first try's.", "known_errors": "Against measurements, this study's HSE06 values (r²SCAN's at metals) were off on average by 0.32 eV (28.4%) in 55 shifts of atoms at interfaces or defects (with the right sign in 50 of the 51 of 0.3 eV or more), 0.33 eV (12.1%) in 16 shifts between layers (with the right sign in 16 of the 16 of 0.3 eV or more) and 0.42 eV (42% of a typical shift of 1 eV) in 38 lines counted from another element's or from a metal's Fermi level. Our marks are 25% with nine right signs in ten for each of the first two groups, and 0.5 eV for the third. By those, the first misses. Without GeO₂'s values, whose miss led us to change Ge's PAW file, the first group was 0.29 eV (26.6%) off, and the first misses. 49 more measured values have no calculated one. A measured peak's assignment to a bonding is itself often inferred, and some were measured on another shell, as Ga's and Ge's 3d. Of the shifts in the first two groups, O's 12 were 0.50 eV (32.1%) off; In's 2 were 0.20 eV (41%) off, too small; Si's 36 were 0.20 eV (10.8%) off. As a test of the frozen core, HSE06's shifts between gas molecules were set against all-electron ΔSCF in PySCF: O 1s was, on average over 15 shifts, 0.02 eV (1%) off; In 3d was, in one shift, within 0.01 eV (1%); Si 2p was, on average over 5 shifts, 0.26 eV (12%) too large. In r²SCAN, a cell of twice the area moved six shifts in three clean stacks by up to 0.04 eV (4% of a shift of 1 eV), and a 4 × 4 mesh of k-points by up to 0.01. A shift between two layers includes this model's interface dipole. Its error can only be judged from the band offsets, which have the functional's own error too. In our DFT code's HSE06 its barrier for holes from amorphous InGaZnO₄ into amorphous SiO₂, as a mean over its interfaces, is 0.48 eV (30%) under one laboratory's measurement. Over this study's defects the size checks average 0.02, 0.03 and 0.07 eV at charges 0, ±1 and ±2 (about 9, 3 and 6% of the initial-state changes), though far-reaching forms have none. At ±3 and ±4, where few have one, the correction for the defect's images averages 0.4 eV (25%). No higher charge has one, so those are the least sure. ", "notes": ["With the defect in charge +3, the passivant has left the vacancy's neighbours, and bonds only to O92; the vacancy has moved or spread from the site that is named; H246 lies 5.5 Å from the site of O101, on which it was put; 14 bonds beyond the defect's own atoms have formed or broken, so the changes include a rearrangement of the stack.", "With the defect in charge +1, the vacancy has moved or spread from the site that is named; 5 bonds beyond the defect's own atoms have formed or broken, so the changes include a rearrangement of the stack.", "A hole and its periodic images can pull an empty level under the filled ones, and the lowest state then has electrons in that level, which sudden photoemission need not put there. Where that happened or was likely, or the run didn't settle, the value is instead that of the state which direct minimisation reaches from the ground state's orbitals, with no empty bands, of which VASP warns. That is so in PBEsol for In31 in charge +3.", "No value is given where the far atoms' levels don't move as a lone hole would move them, so that its images can't be removed. That is so in PBEsol for In31 in charge +1."], "conventions": "A shift is positive where the binding energy is higher, and counts from a layer's mean line in the clean stack: O 1s and In 3d from that of the amorphous InGaZnO₄ and Si 2p from that of the amorphous SiO₂. A mean line is that of the layer's regular inner atoms, with their mean initial state and the mean screening of up to three of them. A shift's initial-state part is that of the core's Kohn–Sham level in the ground state, and its final-state part is the rest, which comes from how the hole is screened. Each binding energy is calculated as a difference from the same line in a gas, and put on an absolute scale by the measured O 1s at 539.9 eV in H₂O (as given in Huang, J. Chem. Theory Comput., 20, 7990, 2024) and Si 2p at 107.3 eV in SiH₄ (as given in Ozaki, arXiv:1607.05544, 2016). A shift uses no measured value. The valence edge of amorphous InGaZnO₄ is its bulk's, at the layer's middle in the clean stack, in each functional's own bands, and a crystal's includes spin–orbit coupling. Its distance from this cell's last filled level is our DFT code's, with r²SCAN's for PBEsol. A measurement from the Fermi level is higher by that level's height over the edge. An IAO charge is an atom's charge in our DFT code's intrinsic atomic orbitals, in HSE06, without the hole. Atoms keep their numbers in the clean stack. A depth counts from the plane that divides two layers, which an interface's own atoms can lie on either side of. Interface 1 is amorphous InGaZnO₄ under amorphous SiO₂. Interface 2 is amorphous InGaZnO₄ over amorphous SiO₂. Added atoms follow the last. A change is an atom's binding energy with the defect, less its own in the clean stack. Places in Å count from the defect's centre, with z across the layers. In the model of the images the defect is three Gaussian charges of either sign, at that centre and 4 Å above and below it, which add up to its own and are fitted to the far atoms' levels.", "mean_lines_of_the_clean_stack": [{"line": "In 3d", "layer": "amorphous InGaZnO₄", "inner_atoms": 8, "of_which_a_hole_counts_in_the_mean": 3, "shift_eV": "the zero", "In 3d binding energy from the valence edge of amorphous InGaZnO₄, less that of gaseous InCl₃ from the vacuum, eV": {"HSE06": -10.94, "r²SCAN": -10.19, "PBEsol": -9.98}, "standard_deviation_of_their_initial_state_shifts_in_PBEsol_eV": 0.25, "slope_of_the_layer's_initial_state_shifts_along_z_in_PBEsol_eV_per_nm": -0.07, "part of the line that is screening by the other layers, in the continuum model, eV": 0.05}, {"line": "O 1s", "layer": "amorphous InGaZnO₄", "inner_atoms": 46, "of_which_a_hole_counts_in_the_mean": 3, "shift_eV": "the zero", "O 1s binding energy from the valence edge of amorphous InGaZnO₄, eV": {"HSE06": 527.93, "r²SCAN": 528.75, "PBEsol": 529.07}, "standard_deviation_of_their_initial_state_shifts_in_PBEsol_eV": 0.33, "slope_of_the_layer's_initial_state_shifts_along_z_in_PBEsol_eV_per_nm": -0.07, "part of the line that is screening by the other layers, in the continuum model, eV": 0.04}, {"line": "Si 2p", "layer": "amorphous SiO₂", "inner_atoms": 18, "of_which_a_hole_counts_in_the_mean": 3, "shift_eV": "the zero", "Si 2p binding energy from the valence edge of amorphous InGaZnO₄, eV": {"HSE06": 100.71, "r²SCAN": 101.47, "PBEsol": 101.47}, "standard_deviation_of_their_initial_state_shifts_in_PBEsol_eV": 0.28, "slope_of_the_layer's_initial_state_shifts_along_z_in_PBEsol_eV_per_nm": -0.48, "part of the line that is screening by the other layers, in the continuum model, eV": -0.09}, {"line": "O 1s", "layer": "amorphous SiO₂", "inner_atoms": 34, "of_which_a_hole_counts_in_the_mean": 3, "shift_eV": {"HSE06": 1.82, "r²SCAN": 1.83, "PBEsol": 1.73}, "O 1s binding energy from the valence edge of amorphous InGaZnO₄, eV": {"HSE06": 529.75, "r²SCAN": 530.58, "PBEsol": 530.8}, "standard_deviation_of_their_initial_state_shifts_in_PBEsol_eV": 0.21, "slope_of_the_layer's_initial_state_shifts_along_z_in_PBEsol_eV_per_nm": -0.48, "part of the line that is screening by the other layers, in the continuum model, eV": -0.09}], "the_same_atoms_in_the_clean_stack": [{"atom": "O92", "place": "0.1 Å into the amorphous SiO₂ from interface 2", "bonds_angstrom": {"Si146": 1.612, "Zn50": 1.962, "In22": 2.314}, "bond_angles_degrees": [99, 107, 136], "iao_charge": -1.03, "O 1s shift, eV": {"HSE06": 0.34, "r²SCAN": 0.34, "PBEsol": 0.29}, "parts_of_PBEsol's_shift_eV": {"initial_state": -0.5, "final_state": 0.79}}, {"atom": "In39", "place": "2.6 Å into the amorphous InGaZnO₄ from interface 2", "bonds_angstrom": {"O70": 2.07, "O236": 2.081, "O101": 2.222, "O231": 2.262, "O84": 2.268, "O68": 2.287}, "iao_charge": 1.23, "In 3d shift, eV": {"HSE06": 0.03, "r²SCAN": 0.03, "PBEsol": 0.03}, "parts_of_PBEsol's_shift_eV": {"initial_state": -0.04, "final_state": 0.07}}, {"atom": "In31", "place": "0.1 Å into the amorphous InGaZnO₄ from interface 2", "bonds_angstrom": {"O100": 2.049, "O217": 2.118, "O124": 2.153, "O68": 2.158, "O101": 2.166}, "iao_charge": 1.27, "In 3d shift, eV": {"HSE06": 0.18, "r²SCAN": 0.17, "PBEsol": 0.16}, "parts_of_PBEsol's_shift_eV": {"initial_state": -0.11, "final_state": 0.27}}, {"atom": "Si161", "place": "0.3 Å into the amorphous SiO₂ from interface 2", "bonds_angstrom": {"O101": 1.614, "O201": 1.623, "O223": 1.651, "O137": 1.651}, "iao_charge": 1.76, "Si 2p shift, eV": {"HSE06": -0.21, "r²SCAN": -0.25, "PBEsol": -0.27}, "parts_of_PBEsol's_shift_eV": {"initial_state": 0.13, "final_state": -0.4}}], "with_the_defect": [{"charge": "+3", "net_spin_moment_mu_B": 0, "Fermi levels at which our DFT code's HSE06 has it lowest of the charges that stayed at the defect, in eV over the valence edge of amorphous InGaZnO₄ where that layer comes nearest, in a gap of 2.62 eV": [0.0, 2.58], "place": "0.6 Å into the amorphous InGaZnO₄ from interface 2", "new_bonds_angstrom": {"In31–O196": 2.48, "In31–O206": 2.3, "In31–O227": 2.14, "In35–O69": 2.5, "In39–O85": 2.19, "Zn47–O70": 2.1, "Zn59–O131": 2.22, "O92–H246": 0.98, "O100–Si161": 1.64}, "broken_bonds_angstrom": {"In22–O92": 3.5, "In25–O115": 2.68, "In31–O100": 3.46, "In39–O68": 3.05, "Zn57–O85": 2.96, "Zn59–O109": 2.56}, "atoms_with_a_hole": [{"atom": "O92", "which": "bonded to the added H", "place": "0.1 Å into the amorphous InGaZnO₄ from interface 2", "bonds_angstrom": {"H246": 0.976, "Si146": 1.67, "Zn50": 2.131}, "bond_angles_degrees": [103, 115, 119], "iao_charge": -0.89, "O 1s shift, eV": {"HSE06": 3.7, "r²SCAN": 3.63, "PBEsol": 3.33}, "parts_of_PBEsol's_shift_eV": {"initial_state": 1.93, "final_state": 1.4}, "change_eV": {"HSE06": 3.36, "r²SCAN": 3.29, "PBEsol": 3.04}, "parts_of_PBEsol's_change_eV": {"initial_state": 2.44, "final_state": 0.6}}, {"atom": "In39", "which": "5.7 Å from the defect's centre", "place": "3.4 Å into the amorphous InGaZnO₄ from interface 2", "bonds_angstrom": {"O236": 2.054, "O70": 2.112, "O84": 2.138, "O85": 2.194, "O231": 2.212}, "iao_charge": 1.24, "In 3d shift, eV": {"HSE06": 0.85, "r²SCAN": 0.81, "PBEsol": 0.76}, "parts_of_PBEsol's_shift_eV": {"initial_state": 0.8, "final_state": -0.04}, "change_eV": {"HSE06": 0.82, "r²SCAN": 0.78, "PBEsol": 0.73}, "parts_of_PBEsol's_change_eV": {"initial_state": 0.84, "final_state": -0.11}}, {"atom": "In31", "which": "3.6 Å from the defect's centre", "place": "0.3 Å into the amorphous InGaZnO₄ from interface 2", "bonds_angstrom": {"O124": 2.108, "O68": 2.113, "O217": 2.115, "O227": 2.137, "O206": 2.304, "O196": 2.484}, "iao_charge": 1.24, "In 3d shift, eV": {"HSE06": 1.48, "r²SCAN": 1.39, "PBEsol": 1.37}, "parts_of_PBEsol's_shift_eV": {"initial_state": 1.24, "final_state": 0.13}, "change_eV": {"HSE06": 1.3, "r²SCAN": 1.22, "PBEsol": 1.21}, "parts_of_PBEsol's_change_eV": {"initial_state": 1.35, "final_state": -0.14}}, {"atom": "Si161", "which": "6.1 Å from the defect's centre", "place": "1.1 Å into the amorphous SiO₂ from interface 2", "bonds_angstrom": {"O201": 1.609, "O137": 1.624, "O100": 1.638, "O223": 1.641}, "iao_charge": 1.79, "Si 2p shift, eV": {"HSE06": 0.81, "r²SCAN": 0.76, "PBEsol": 0.69}, "parts_of_PBEsol's_shift_eV": {"initial_state": 0.93, "final_state": -0.24}, "change_eV": {"HSE06": 1.02, "r²SCAN": 1.0, "PBEsol": 0.96}, "parts_of_PBEsol's_change_eV": {"initial_state": 0.8, "final_state": 0.16}}], "near_atoms_angstrom": {"H246": [0.0, 0.0, 0.0], "O92": [0.17, 0.77, -0.58], "O139": [-0.33, -1.4, 1.36], "Si146": [0.73, 0.4, -2.1], "Zn50": [1.35, 2.04, 0.67], "O135": [0.24, 1.32, 2.27], "Zn43": [-1.96, -1.76, 0.29], "O125": [1.62, -0.92, -1.93], "O124": [-2.35, -0.59, -1.24], "Zn53": [-1.62, 1.24, 2.01], "O74": [2.72, 0.74, 1.04], "In37": [1.61, -0.28, 2.58], "O112": [-0.53, 0.07, -3.05], "Zn41": [0.93, -2.94, 1.04], "O68": [-3.07, -0.07, 1.45], "O108": [1.61, 1.65, -2.57], "Si159": [-1.91, -0.74, -2.82], "In31": [-3.46, 0.97, -0.35], "In39": [-4.38, -2.49, 2.76], "Si161": [5.1, -2.83, -1.76]}, "PBEsol's initial-state changes of the near atoms' lines, with no hole, eV": {"O92 1s": 2.44, "O139 1s": 0.83, "Si146 2p": 1.58, "Zn50 2p": 1.13, "O135 1s": 0.91, "Zn43 2p": 0.61, "O125 1s": 1.04, "O124 1s": 1.11, "Zn53 2p": 1.06, "O74 1s": 0.85, "In37 3d": 0.72, "O112 1s": 1.56, "Zn41 2p": 0.6, "O68 1s": 0.71, "O108 1s": 1.37, "Si159 2p": 1.39}}, {"charge": "+1", "net_spin_moment_mu_B": 0, "Fermi levels at which our DFT code's HSE06 has it lowest of the charges that stayed at the defect, in eV over the valence edge of amorphous InGaZnO₄ where that layer comes nearest, in a gap of 2.62 eV": [2.58, 2.62], "place": "1.0 Å into the amorphous InGaZnO₄ from interface 2", "new_bonds_angstrom": {"In31–O196": 2.36, "In31–O227": 2.21, "In31–H246": 2.12, "In39–H246": 1.91, "Zn47–O70": 2.19, "O100–Si161": 1.65}, "broken_bonds_angstrom": {"In31–O100": 3.1}, "atoms_with_a_hole": [{"atom": "O92", "which": "5.7 Å from the defect's centre", "place": "0.1 Å into the amorphous SiO₂ from interface 2", "bonds_angstrom": {"Si146": 1.614, "Zn50": 1.965, "In22": 2.374}, "bond_angles_degrees": [97, 110, 133], "iao_charge": -1.03, "O 1s shift, eV": {"HSE06": 0.58, "r²SCAN": 0.57, "PBEsol": 0.5}, "parts_of_PBEsol's_shift_eV": {"initial_state": -0.24, "final_state": 0.74}, "change_eV": {"HSE06": 0.24, "r²SCAN": 0.23, "PBEsol": 0.22}, "parts_of_PBEsol's_change_eV": {"initial_state": 0.26, "final_state": -0.04}}, {"atom": "In39", "which": "bonded to the added H", "place": "2.6 Å into the amorphous InGaZnO₄ from interface 2", "bonds_angstrom": {"H246": 1.91, "O236": 2.085, "O70": 2.15, "O231": 2.233, "O84": 2.327, "O68": 2.373}, "iao_charge": 1.1, "In 3d shift, eV": {"HSE06": 0.5, "r²SCAN": 0.49, "PBEsol": 0.47}, "parts_of_PBEsol's_shift_eV": {"initial_state": 0.56, "final_state": -0.09}, "change_eV": {"HSE06": 0.47, "r²SCAN": 0.47, "PBEsol": 0.43}, "parts_of_PBEsol's_change_eV": {"initial_state": 0.6, "final_state": -0.17}}, {"atom": "In31", "which": "bonded to the added H", "place": "0.4 Å into the amorphous InGaZnO₄ from interface 2", "bonds_angstrom": {"O68": 2.093, "H246": 2.118, "O217": 2.125, "O124": 2.164, "O227": 2.213, "O196": 2.358}, "iao_charge": 1.19, "In 3d shift, eV": {"HSE06": 1.07, "r²SCAN": 1.02}, "change_eV": {"HSE06": 0.88, "r²SCAN": 0.86}}, {"atom": "Si161", "which": "2.8 Å from the defect's centre", "place": "1.1 Å into the amorphous SiO₂ from interface 2", "bonds_angstrom": {"O201": 1.616, "O137": 1.635, "O223": 1.646, "O100": 1.647}, "iao_charge": 1.78, "Si 2p shift, eV": {"HSE06": 0.68, "r²SCAN": 0.63, "PBEsol": 0.57}, "parts_of_PBEsol's_shift_eV": {"initial_state": 0.89, "final_state": -0.32}, "change_eV": {"HSE06": 0.9, "r²SCAN": 0.88, "PBEsol": 0.84}, "parts_of_PBEsol's_change_eV": {"initial_state": 0.76, "final_state": 0.08}}], "near_atoms_angstrom": {"H246": [0.0, 0.0, 0.0], "In39": [0.55, -0.97, 1.55], "In31": [1.25, 1.61, -0.58], "O68": [1.96, 0.91, 1.26], "O100": [0.05, -0.39, -2.61], "Si161": [-0.87, -1.64, -2.07], "O137": [-0.15, -2.62, -0.97], "O231": [-0.54, 0.63, 2.67], "O217": [-0.5, 2.77, -0.23], "O223": [-2.31, -1.1, -1.47], "O236": [2.19, -2.01, 0.8], "In21": [-1.56, 2.22, 1.6], "O124": [2.77, 0.47, -1.61], "O70": [-0.75, -2.59, 2.11], "Ga2": [1.19, 1.51, 2.95], "Zn43": [3.42, -0.86, -0.29], "O196": [0.59, 2.13, -2.78], "O92": [4.98, 2.55, -1.13]}, "PBEsol's initial-state changes of the near atoms' lines, with no hole, eV": {"In39 3d": 0.6, "In31 3d": 1.05, "O68 1s": 0.27, "O100 1s": 2.46, "Si161 2p": 0.76, "O137 1s": 0.49, "O231 1s": 0.33, "O217 1s": 0.61, "O223 1s": 0.39, "O236 1s": 0.35, "In21 3d": 0.39, "O124 1s": 0.57, "O70 1s": 1.02, "Ga2 2p": 0.33, "Zn43 2p": 0.31, "O196 1s": 1.96}}], "agreement_of_the_functionals_on_the_changes": {"margin": 0.1, "all methods": {"on_each_atom's_sign": {"agree": 8, "disagree": 0}, "on_each_pair's_order": {"agree": 25, "disagree": 0, "too_close_to_tell": 3}}, "r²SCAN against HSE06": {"on_each_atom's_sign": {"agree": 8, "disagree": 0}, "on_each_pair's_order": {"agree": 25, "disagree": 0, "too_close_to_tell": 3}, "mean_difference": -0.0325, "mean_absolute_difference_as_percent_of_the_mean_size": 2.9, "mean_absolute_difference_in_changes_between_atoms_as_percent_of_their_mean_size": 3.5}, "PBEsol against HSE06": {"on_each_atom's_sign": {"agree": 7, "disagree": 0}, "on_each_pair's_order": {"agree": 20, "disagree": 0, "too_close_to_tell": 1}, "mean_difference": -0.0971, "mean_absolute_difference_as_percent_of_the_mean_size": 8.4, "mean_absolute_difference_in_changes_between_atoms_as_percent_of_their_mean_size": 9.2}}, "median minutes for one hole on 32 CPUs, with each functional starting from the last one's orbitals": {"PBEsol": 7.1, "r²SCAN": 7.3, "HSE06": 70.9}, "run_times": ["single points of the ground state in VASP, in PBEsol, then r²SCAN, then HSE06, 3 runs (245 atoms): 4,567 to 7,528 s each on 32 vCPUs (AMD EPYC, Intel Xeon).", "single points with a core hole in VASP, in PBEsol, then r²SCAN, then HSE06, 24 runs (245 atoms): 3,062 to 7,715 s each on 32 vCPUs (AMD EPYC, Intel Xeon).", "single points with a core hole and no empty bands in VASP, from PBEsol's ground state, in PBEsol (245 atoms): 417 s on 32 vCPUs (Intel Xeon)."]}